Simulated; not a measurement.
{"formula": "YBr2F", "space_group": "P6_3/mmc", "property": "spin–orbit splittings at the band edges", "method": {"name": "r²SCAN with spin–orbit coupling", "program": "dft", "known_error": "In our tests on 11 semiconductors with no atom heavier than tellurium, r²SCAN's split-off energies were typically 5% under the measured ones (in Carrier and Wei, arXiv:cond-mat/0403409), while its gaps are usually too narrow, and its spin splittings have had only one test against measurement (Sakano et al., arXiv:1205.3005)."}, "notes": ["The bands, and so the gap, were made self-consistent with spin–orbit coupling, with no atom moved.", "The crystal has an inversion, which with time reversal keeps every level twofold, so no band's spins are split.", "The remaining notes are on the crystal's structure and ground state.", "The gap of a halide in r²SCAN+rVV10 is typically 25 to 35% too narrow, by our tests."], "caution": "Some of these results are doubtful; see the notes after them.", "values": {"r²SCAN_gap_without_the_coupling_eV": 4.25, "r²SCAN_gap_with_the_coupling_eV": 4.12, "valence_top_at": "Γ", "conduction_bottom_at": "Γ", "valence_spin_splitting_meV": 0, "valence_spin_splitting_coefficient_α_eV_Å": 0, "conduction_spin_splitting_meV": 0, "conduction_spin_splitting_coefficient_α_eV_Å": 0}, "structure": {"cell": {"a": 3.953, "c": 13.991}, "sites": [["Y", "2b", 0, 0, 0.25], ["Br", "4f", "1/3", "2/3", 0.6124], ["F", "2c", "1/3", "2/3", 0.25]], "relaxed_in": "r²SCAN+rVV10", "starting_structure": "a calculated one, made by putting other elements into a structure from the Materials Project or the Crystallography Open Database and relaxing it with the learned potential PET-OMat"}, "ground_state": {"method": "r²SCAN+rVV10", "program": "dft", "energy_above_hull_meV_per_atom": 0, "magnetic_order": "none"}, "notes_on_the_results": {"notes": ["Without the coupling, the valence edge at Γ has three levels within 140 meV. With it, the second pair of levels there lies 103 meV lower than the first, and the third 219 meV lower. The closest fit to one threefold level has a split-off energy of 136 meV. That doesn't count as a value, since without the coupling another level lies only 114 meV beyond them, and may be among those pairs.", "Without the coupling, the conduction edge isn't a threefold level that lies clear of the other bands, so it gets no split-off energy."]}, "run_times": {"this_property": ["r²SCAN single point, 2 runs (8 atoms): 11 s (72 k-points) and 14 s (300 k-points) on 4 vCPUs (Intel Xeon).", "r²SCAN single point with band energies, 2 runs (8 atoms, 72 k-points): 4 s (bands at 3 k-points) and 8 s (bands at 56 k-points) on 4 vCPUs (Intel Xeon).", "r²SCAN+SOC single point with band energies (8 atoms, 72 k-points, with a search for the band edges over many further k-points): 4 s on 16 vCPUs (AMD EPYC).", "Together these used 3.5 vCPU-minutes."]}}